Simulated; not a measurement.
{"formula": "La5RuPt2", "space_group": "C2/m", "property": "Bader charges", "method": {"name": "r²SCAN, with Bader's analysis of the density", "program": "our DFT code", "known_error": "In our tests on over 100 crystals, our DFT code's and VASP's mean charges of an element differed by 0.01 e in the median, and by about 0.3 e at most, in perchlorates, where our DFT code's match a calculation with all the electrons."}, "notes": ["Sites are numbered by element in the order of the structure's list, and are given only where an element's atoms differ by 0.05 e or more.", "A Bader charge is not an oxidation state: in a salt it's usually smaller, and in an alloy it also counts how the atoms share the space.", "Our own script averages the atoms' charges, and gives any maximum of the density on a bond between two like atoms of a non-metal or metalloid to those atoms.", "Electrons between the atoms, as in an electride, count as an atom's unless the density has a maximum there.", "The values leave out spin–orbit coupling."], "caution": "The crystal's structure or ground state is in some doubt; see the notes after the results.", "structure": {"cell": {"a": 13.139, "b": 5.901, "c": 9.209, "beta": 133.28}, "sites": [["La", "2a", 0, 0, 0], ["La", "4i", 0.2224, 0, 0.6258], ["La", "4i", 0.4156, 0, 0.2084], ["Ru", "2b", 0, 0.5, 0], ["Pt", "4i", 0.3019, 0, 0.391]], "relaxed_in": "r²SCAN", "starting_structure": "a calculated one from the Alexandria database"}, "values": {"mean_charges_e": {"La": 1.09, "Ru": -1.81, "Pt": -1.82}, "charges_of_unlike_sites_e": {"La1": 1.03, "La2": 1.21, "La3": 0.99}, "mean_basin_volumes_Å3": {"La": 31.7, "Ru": 31.8, "Pt": 34.9}}, "ground_state": {"method": "r²SCAN", "program": "our DFT code", "energy_above_hull_meV_per_atom": 56, "magnetic_order": "none"}, "notes_on_the_results": {"notes": ["The remaining notes are on the crystal's structure and ground state.", "The crystal lies 56 meV per atom above another structure of this formula, one built by analogy with a form of La₅RuSb₂, in space group Pnma."]}, "run_times": {"this_property": ["Our DFT code, r²SCAN single point with Bader charges (8 atoms, 360 k-points): 21 s on 16 vCPUs (Intel Xeon)."]}}